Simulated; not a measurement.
{"material": "amorphous SiO₂/largely crystalline HfO₂ with an oxide layer of Ta, at 3.6×10¹⁴ cations/cm²", "family": "thinner and thicker dipole layers between amorphous silica and largely crystalline hafnia", "design": {"dopant": "Ta", "codopant": null, "share": 50, "cations": 4}, "added_cations_1e14_per_cm2": {"Ta": 3.63}, "method": "Learned potentials made this structure. NEP89 quenched the two films, and PET-MAD relaxed them, and then, with every mass set to 25 u, melted the middle of the stack at 5000 K, held it at 3200 K for 4.5 ps, cooled it to 1400 K in 9 ps and then to 100 K, and relaxed it. r²SCAN at 500 eV (PAW, Γ point, dipole correction) then relaxed it for up to 12 steps, towards 0.12 eV/Å. Atoms tagged 0 stayed where the potentials put them, and those tagged 2 moved as one body. The undoped stacks' and crystalline oxides' values were calculated beforehand in the DFT code, with the same PAW files. A threshold shift is the vacuum step of a blank, which is the same stack with a layer of HfO₂, less this stack's. The blank's layer has as many cations as this one. What HSE06 adds to the blank is taken from a blank with eight. No cell was tested for whether bonds still join the silica to the hafnia.", "check_against_measurements": "At this dose the method failed its check. With La, Al and Y, mean shifts from the blank were 0.165 V off, where predicting no shift gives 0.166, though the three came out in the measured order. From the stack with no layer, which wasn't the check's zero, they were 0.05 V off. The measured values were interpolated or scaled from other doses, and the other elements and quantities are unchecked at this one. Measured with Ta alone, in other stacks: about +0.1 V from a cap of unknown dose (Sato et al., VLSI Symposium 2008).", "limits": "There is no silicon channel, gate metal or fixed charge, and the layer was put at the interface by hand. The potentials have no explicit long-range electrostatics. PET-MAD's energies favour large dipoles more than r²SCAN's do, so it probably exaggerates differences between layers. The slab's free faces can set its gap. The melt's height is fixed by an assumed volume for each oxide, which the added thickness mostly repeats.", "note": "This is one small glass. Its step scatters from glass to glass by 0.6 to 1.2 V, depending on the layer, so only the mean of many is a prediction. A state's shares are as the DFT code divides it among the atoms, and another division would give other shares.", "zero_of_the_shifts": "The blank only adds HfO₂ to HfO₂, which should shift nothing, yet its vacuum step lies 0.21 ± 0.05 V from that of the stack with no layer, for an unknown cause. So the zero of these shifts is unsure by about that much, and those from the blank were mostly more negative than the measured ones.", "threshold_shift_of_all_cells_V": {"mean": -0.264, "standard_error": 0.068, "cells": 128, "mean_from_the_stack_with_no_layer": -0.051}, "r2SCAN": {"vacuum_step_hafnia_less_silica_eV": -1.492, "slab_gap_eV": 3.764, "highest_filled_state_shares": {"O": 0.96, "Si": 0.0, "Hf": 0.03, "Ta": 0.01}, "lowest_empty_state_shares": {"O": 0.37, "Si": 0.0, "Hf": 0.23, "Ta": 0.39}, "threshold_shift_V": -0.387, "largest_force_left_eV_per_angstrom": 0.076, "dopants": {"Ta": {"effective_coordination_number": 5.04, "oxygen_bond_angstrom": 1.939, "share_of_its_oxygens_on_Si": 0.26, "share_of_its_oxygens_on_Hf": 0.63}}, "Si_O_Si_bridges": 44, "oxygens_on_one_Si": 8, "O_O_bonds": 0}, "structure_from_the_learned_potentials": {"cell_angstrom": [10.5, 10.5, 28.0], "elements": "O Si Si O O Si Si O O Si O O O O O O Si Si O O O O O Si O O O O O Si O O Si Si Si O O O O O Si O Si O O Si O Si O O O O O O Si Si Si O Si O Si O O O O O Si Si Si O O O O O Hf O O O O O Hf O Hf O Hf O O O O Hf O O O O O Hf O Hf Hf O Hf O O Hf Hf O O O O Hf O O Hf O O Hf Hf O Hf Hf O Hf Hf O O O Hf O O O O Hf O Hf O O Hf Hf O O O O O O O O O O Ta O O Ta O O O O Ta Ta", "tags": "10001001011011011111001100001111101001110010110010011001110010110010011122221221212122121122222112222121121211221221121211111121211221122211111111111111111111", "positions_angstrom": [[0.353, 2.975, 10.515], [0.858, 0.258, 6.472], [0.683, 7.931, 6.124], [0.767, 7.976, 7.754], [3.692, 2.662, 12.96], [5.648, 7.048, 6.379], [1.409, 3.101, 6.537], [5.343, 6.706, 12.626], [6.904, 7.275, 5.326], [3.378, 1.593, 11.725], [0.894, 8.818, 12.352], [8.52, 2.298, 8.0], [4.509, 0.738, 10.924], [2.788, 2.549, 10.529], [2.857, 6.079, 7.844], [2.554, 0.346, 12.447], [3.917, 6.7, 11.922], [5.966, 0.218, 10.478], [9.644, 7.58, 10.821], [1.935, 8.034, 9.68], [10.346, 3.455, 6.279], [1.143, 9.414, 5.59], [9.014, 10.135, 17.572], [10.148, 9.0, 11.377], [4.306, 6.373, 5.723], [8.108, 4.556, 6.778], [7.948, 8.412, 7.411], [8.141, 2.042, 5.526], [9.102, 9.897, 12.195], [7.617, 2.581, 9.336], [9.501, 5.07, 11.215], [2.107, 5.841, 14.809], [6.925, 6.719, 12.592], [8.178, 8.204, 5.79], [7.685, 9.678, 12.919], [1.36, 10.481, 7.995], [1.685, 6.778, 5.596], [5.647, 6.683, 17.334], [6.191, 9.479, 9.405], [3.398, 8.223, 12.161], [8.206, 0.493, 6.08], [6.148, 6.028, 7.527], [9.616, 3.478, 11.404], [6.993, 0.261, 7.175], [5.106, 4.828, 14.918], [2.367, 9.263, 12.827], [1.627, 2.932, 8.124], [8.802, 3.104, 6.603], [10.461, 9.792, 9.984], [5.395, 8.51, 7.108], [6.852, 3.969, 9.029], [8.366, 2.714, 10.75], [3.867, 6.466, 10.317], [9.749, 0.4, 6.594], [2.838, 5.842, 6.25], [1.677, 3.429, 9.709], [8.775, 6.283, 10.462], [7.296, 6.541, 11.032], [6.639, 9.308, 7.843], [1.596, 1.596, 5.904], [10.275, 3.122, 14.466], [2.412, 4.269, 5.964], [7.455, 8.118, 13.176], [6.571, 1.43, 9.628], [9.667, 7.594, 5.601], [8.064, 9.692, 5.085], [2.528, 6.484, 9.386], [0.899, 9.18, 8.845], [7.376, 5.182, 8.095], [8.547, 5.997, 8.886], [9.627, 3.122, 12.976], [1.743, 5.074, 9.826], [4.6, 6.531, 21.104], [4.27, 8.28, 22.914], [3.121, 10.031, 22.488], [7.078, 4.781, 22.868], [5.866, 4.812, 19.238], [9.523, 8.284, 22.912], [7.121, 10.034, 20.909], [8.453, 4.662, 18.895], [0.457, 1.281, 21.382], [1.354, 3.459, 14.208], [5.714, 4.78, 21.39], [7.794, 1.791, 17.148], [3.124, 3.03, 22.486], [1.826, 4.786, 22.864], [3.447, 3.431, 15.933], [7.127, 6.525, 20.907], [6.894, 4.46, 16.897], [7.356, 9.962, 18.792], [4.597, 3.031, 21.095], [4.596, 10.034, 21.104], [9.848, 6.534, 21.099], [1.825, 1.281, 22.854], [9.522, 4.786, 22.915], [2.181, 10.12, 18.821], [0.715, 8.21, 19.233], [8.377, 6.531, 22.492], [5.712, 1.283, 21.393], [9.52, 1.277, 22.91], [8.375, 3.032, 22.497], [0.789, 6.448, 17.283], [1.872, 3.035, 20.902], [1.707, 3.036, 18.796], [7.151, 4.348, 14.925], [7.127, 3.032, 20.91], [0.685, 1.183, 19.242], [9.848, 3.035, 21.106], [0.965, 9.81, 17.246], [10.37, 1.098, 17.036], [9.842, 10.031, 21.094], [7.081, 8.281, 22.86], [9.829, 4.946, 17.439], [1.872, 10.028, 20.901], [1.876, 6.53, 20.902], [6.964, 3.115, 18.69], [7.257, 6.435, 18.685], [4.266, 1.286, 22.914], [4.723, 8.48, 17.641], [3.124, 6.53, 22.49], [5.152, 2.832, 17.654], [4.782, 4.774, 17.023], [2.15, 6.557, 18.798], [9.423, 4.224, 15.415], [0.724, 4.877, 19.253], [6.316, 9.805, 17.042], [0.463, 4.785, 21.387], [10.474, 8.026, 15.565], [1.828, 8.283, 22.859], [3.64, 10.196, 17.293], [8.411, 8.175, 19.034], [8.375, 10.03, 22.49], [7.078, 1.285, 22.869], [9.93, 8.281, 17.601], [3.29, 8.342, 19.117], [4.268, 4.777, 22.909], [0.461, 8.285, 21.384], [5.71, 8.282, 21.39], [7.03, 2.446, 14.578], [6.402, 1.232, 19.326], [3.099, 4.762, 18.314], [10.43, 3.034, 17.701], [1.874, 1.783, 16.9], [3.26, 1.559, 18.908], [7.625, 10.321, 14.409], [8.668, 6.603, 17.17], [6.609, 10.31, 11.901], [7.574, 5.55, 13.458], [6.85, 0.936, 15.708], [2.448, 8.884, 14.424], [10.092, 1.671, 15.173], [1.744, 7.48, 15.522], [3.134, 7.314, 16.879], [3.217, 5.399, 12.622], [5.953, 8.399, 19.249], [4.985, 1.054, 15.554], [3.773, 1.648, 16.951], [3.129, 4.15, 14.093]]}, "structure_after_r2SCAN": {"cell_angstrom": [10.5, 10.5, 28.0], "elements": "O Si Si O O Si Si O O Si O O O O O O Si Si O O O O O Si O O O O O Si O O Si Si Si O O O O O Si O Si O O Si O Si O O O O O O Si Si Si O Si O Si O O O O O Si Si Si O O O O O Hf O O O O O Hf O Hf O Hf O O O O Hf O O O O O Hf O Hf Hf O Hf O O Hf Hf O O O O Hf O O Hf O O Hf Hf O Hf Hf O Hf Hf O O O Hf O O O O Hf O Hf O O Hf Hf O O O O O O O O O O Ta O O Ta O O O O Ta Ta", "tags": "10001001011011011111001100001111101001110010110010011001110010110010011122221221212122121122222112222121121211221221121211111121211221122211111111111111111111", "positions_angstrom": [[0.314, 2.997, 10.471], [0.858, 0.258, 6.472], [0.683, 7.931, 6.124], [0.767, 7.976, 7.754], [3.625, 2.621, 12.909], [5.648, 7.048, 6.379], [1.409, 3.101, 6.537], [5.28, 6.741, 12.632], [6.904, 7.275, 5.326], [3.309, 1.565, 11.669], [0.835, 8.763, 12.308], [8.52, 2.298, 8.0], [4.434, 0.695, 10.883], [2.746, 2.546, 10.494], [2.857, 6.079, 7.844], [2.453, 0.327, 12.359], [3.88, 6.705, 11.875], [5.91, 0.245, 10.429], [9.539, 7.582, 10.838], [1.921, 8.039, 9.681], [10.346, 3.455, 6.279], [1.143, 9.414, 5.59], [8.878, 10.11, 17.407], [10.088, 8.996, 11.348], [4.306, 6.373, 5.723], [8.108, 4.556, 6.778], [7.948, 8.412, 7.411], [8.141, 2.042, 5.526], [9.087, 9.945, 12.16], [7.57, 2.557, 9.3], [9.394, 5.043, 11.158], [2.029, 5.851, 14.643], [6.858, 6.755, 12.529], [8.178, 8.204, 5.79], [7.652, 9.733, 12.84], [1.36, 10.481, 7.995], [1.685, 6.778, 5.596], [5.505, 6.657, 17.177], [6.196, 9.483, 9.404], [3.336, 8.214, 12.122], [8.206, 0.493, 6.08], [6.148, 6.028, 7.527], [9.545, 3.455, 11.332], [6.993, 0.261, 7.175], [5.008, 4.782, 14.792], [2.295, 9.253, 12.77], [1.627, 2.932, 8.124], [8.802, 3.104, 6.603], [10.415, 9.771, 9.952], [5.395, 8.51, 7.108], [6.852, 3.969, 9.029], [8.328, 2.622, 10.708], [3.878, 6.489, 10.27], [9.749, 0.4, 6.594], [2.838, 5.842, 6.25], [1.65, 3.448, 9.691], [8.695, 6.286, 10.437], [7.194, 6.518, 10.968], [6.639, 9.308, 7.843], [1.596, 1.596, 5.904], [10.182, 3.11, 14.363], [2.412, 4.269, 5.964], [7.391, 8.175, 13.041], [6.449, 1.467, 9.549], [9.667, 7.594, 5.601], [8.064, 9.692, 5.085], [2.518, 6.493, 9.374], [0.899, 9.18, 8.845], [7.376, 5.182, 8.095], [8.536, 6.026, 8.854], [9.511, 3.107, 12.896], [1.726, 5.09, 9.819], [4.485, 6.508, 20.925], [4.154, 8.257, 22.736], [3.006, 10.008, 22.31], [6.963, 4.758, 22.69], [5.737, 4.783, 19.058], [9.408, 8.26, 22.733], [7.006, 10.011, 20.73], [8.336, 4.635, 18.747], [0.342, 1.258, 21.204], [1.251, 3.456, 14.089], [5.599, 4.757, 21.212], [7.719, 1.801, 17.01], [3.009, 3.007, 22.308], [1.711, 4.763, 22.686], [3.313, 3.429, 15.826], [7.012, 6.502, 20.728], [6.793, 4.451, 16.756], [7.228, 9.928, 18.625], [4.482, 3.008, 20.917], [4.48, 10.01, 20.926], [9.733, 6.511, 20.92], [1.71, 1.258, 22.676], [9.407, 4.763, 22.737], [2.055, 10.09, 18.639], [0.597, 8.192, 19.052], [8.262, 6.508, 22.313], [5.597, 1.26, 21.215], [9.405, 1.254, 22.732], [8.26, 3.009, 22.318], [0.662, 6.439, 17.11], [1.757, 3.012, 20.724], [1.606, 3.031, 18.621], [7.049, 4.34, 14.796], [7.012, 3.008, 20.732], [0.565, 1.152, 19.059], [9.733, 3.012, 20.928], [0.835, 9.763, 17.068], [10.245, 1.076, 16.9], [9.726, 10.008, 20.915], [6.966, 8.257, 22.682], [9.715, 4.926, 17.304], [1.757, 10.005, 20.723], [1.761, 6.507, 20.724], [6.857, 3.084, 18.53], [7.13, 6.404, 18.51], [4.151, 1.262, 22.736], [4.6, 8.462, 17.466], [3.009, 6.507, 22.311], [5.06, 2.794, 17.479], [4.673, 4.744, 16.899], [2.03, 6.558, 18.627], [9.331, 4.206, 15.304], [0.605, 4.868, 19.078], [6.188, 9.797, 16.883], [0.348, 4.762, 21.209], [10.318, 7.986, 15.38], [1.713, 8.26, 22.68], [3.52, 10.177, 17.136], [8.29, 8.143, 18.863], [8.26, 10.007, 22.312], [6.963, 1.262, 22.691], [9.788, 8.258, 17.422], [3.186, 8.328, 18.968], [4.153, 4.754, 22.731], [0.346, 8.261, 21.205], [5.595, 8.259, 21.212], [6.926, 2.444, 14.436], [6.281, 1.203, 19.152], [2.98, 4.752, 18.165], [10.341, 3.024, 17.538], [1.756, 1.729, 16.741], [3.15, 1.552, 18.745], [7.578, 10.329, 14.346], [8.536, 6.567, 17.007], [6.598, 10.433, 11.852], [7.533, 5.619, 13.417], [6.738, 0.948, 15.583], [2.369, 8.914, 14.368], [9.997, 1.652, 15.043], [1.596, 7.467, 15.376], [2.979, 7.32, 16.742], [3.186, 5.368, 12.506], [5.831, 8.38, 19.073], [4.874, 1.041, 15.388], [3.656, 1.62, 16.796], [3.037, 4.136, 13.979]]}, "run_times": ["melt and quench of 2 cells with the learned potential PET-MAD, 64 runs (158 atoms): 1,997 to 5,531 s each on 4 vCPUs (AMD EPYC, Intel Xeon).", "r²SCAN relaxation, 128 runs (158 atoms): 118 to 1,079 s each on 16 vCPUs (AMD EPYC, Intel Xeon).", "HSE06 single point, 4 runs (158 atoms): 459 to 984 s each on 16 vCPUs (AMD EPYC, Intel Xeon)."]}